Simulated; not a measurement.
{"formula": "Na4Pa3TaN8", "space_group": "R-3m", "property": "effective masses", "method": {"name": "r²SCAN without spin–orbit coupling or phonons, as the bare bands' conductivity masses, averaged over each edge's carriers at 300 K", "program": "The DFT code and BoltzTraP2 26.3.1"}, "notes": ["A carrier's mass is the harmonic mean over directions.", "The distance to the next band is the least at one k-point, among the states within 0.1 eV of the edge.", "The calculated cell is nearly 4 copies of a smaller one. That folds the bands, so the next band can be the same one, brought from another wavevector.", "In reality an actinide's 5f bands are much changed by spin–orbit coupling and by correlation, which are left out, so the figures for any edge that is made of them are only a rough guide.", "The remaining notes are on the crystal's structure and ground state.", "Few compounds of Pa have been made, so a missing competing phase is likelier than usual.", "The gap in r²SCAN is typically 20 to 30% too narrow, by our tests.", "With spin–orbit coupling a gap in r²SCAN is usually too narrow, so it needn't be nearer the real one than the gap without."], "caution": "Some of these results are doubtful; see the notes after them.", "values": {"electron_mass_mₑ": 4.4, "electron_masses_by_direction_mₑ": {"in the ab plane": 3.9, "along c": 5.9}, "electron_density_of_states_mass_mₑ": 7.9, "effective_density_of_conduction_states_at_300_K_per_cm3": 5.5e+20, "distance_to_the_next_conduction_band_eV": 0.05, "hole_mass_mₑ": 0.84, "hole_masses_by_direction_mₑ": {"in the ab plane": 0.6, "along c": 4.6}, "hole_density_of_states_mass_mₑ": 1.8, "effective_density_of_valence_states_at_300_K_per_cm3": 5.9e+19, "distance_to_the_next_valence_band_eV": 0.0}, "structure": {"cell": {"a": 6.911, "c": 16.937}, "sites": [["Na", "3a", 0, 0, 0], ["Na", "9e", 0.5, 0, 0], ["Pa", "9d", 0.5, 0, 0.5], ["Ta", "3b", 0, 0, 0.5], ["N", "6c", 0, 0, 0.2296], ["N", "18h", 0.1579, 0.8421, 0.5623]], "relaxed_in": "r²SCAN", "starting_structure": "a calculated one from the Alexandria database"}, "ground_state": {"method": "r²SCAN", "program": "dft", "energy_above_hull_meV_per_atom": 44, "magnetic_order": "none"}, "notes_on_the_results": {"notes": ["Two bands meet at the valence top, to within 5 meV."], "on_the_method": {"known_error": "We have no test on bands as narrow as its electrons', whose masses depend strongly on the functional, and whose real carriers often hop as small polarons."}}, "run_times": {"this_property": ["r²SCAN single point with band energies (16 atoms, 50 k-points, bands at 32 k-points): 12 s on 4 vCPUs (Intel Xeon).", "r²SCAN single point with band energies, 4 runs (16 atoms, 50 k-points): from 14 s (bands at 197 k-points) to 24 s (bands at 320 k-points) on 16 vCPUs, summing to 78 s.", "BoltzTraP2, band interpolation and Boltzmann transport (16 atoms, 6 bands, 440 irreducible k-points): 5 s on 4 vCPUs (AMD EPYC).", "Together these used 22 vCPU-minutes."]}}